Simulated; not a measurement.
{"formula": "Ti4Co5Cu", "space_group": "P4/mmm", "property": "magnetic ground state among collinear orders", "method": {"name": "r²SCAN", "program": "dft", "known_error": "On metals of V to Ni other than oxides and halides in our tests, it told rightly whether a magnet has a net moment or is an antiferromagnet in 82 of 96, made strong magnets' net moments 14% too large on average, and gave moments to 13 of 22 that have no magnetic order. Its competing phases and elements may have used any of our builds. Put on one zero, their energies agreed within 0.13 meV per atom in nine of ten, but about one magnetic run in fifty ended in another state."}, "notes": ["The moments are spins alone, and a site's is that within a sphere whose radius is about 0.4 of its atom's shortest bond.", "A label such as Ti1 counts that element's sites, in the structure's order.", "r²SCAN puts the magnetic metals Cr, Fe and Co too low in energy beside many of their compounds, so one that has been made can seem unstable, most of all where that element is among its competing phases.", "Plain r²SCAN's moments in the antiferromagnetic metals that we tested were about right where the measured ones are large, but 1 to 2 μB too high where those are about 2 μB or less. Plain r²SCAN also gives moments, small or large, to many metals that have no magnetic order."], "caution": "Some of these results are doubtful; see the notes after them.", "values": {"magnetic_order": "antiferromagnetic", "kind_of_order_is_decided_in_this_method": false, "net_moment_μB_per_formula_unit": 0.0, "site_moments_μB": {"Ti1": [0.32, -0.32], "Ti2": [0.35, -0.35], "Co1": [1.43, -1.43], "Co2": [1.36, -1.36], "Co3": [1.36, -1.36]}, "list_of_orders": [{"order": "the ground state's order (spins opposed in all of the Co3–Co3 pairs at 2.63 Å, none of the Co2–Co3 pairs at 2.89 Å and none of the Co1–Co2 pairs at 2.96 Å)", "energy_meV_per_magnetic_atom": -37}, {"order": "spins opposed in all of the Co3–Co3 pairs at 2.63 Å, half of the Co2–Co3 pairs at 2.89 Å and none of the Co1–Co2 pairs at 2.96 Å", "energy_meV_per_magnetic_atom": -36}, {"order": "spins opposed in all of the Co3–Co3 pairs at 2.63 Å, all of the Co2–Co3 pairs at 2.89 Å and none of the Co1–Co2 pairs at 2.96 Å", "energy_meV_per_magnetic_atom": -35}, {"order": "parallel spins", "energy_meV_per_magnetic_atom": 0}]}, "structure": {"cell": {"a": 2.991, "c": 14.378}, "sites": [["Ti", "2g", 0, 0, 0.1045], ["Ti", "2g", 0, 0, 0.3136], ["Co", "1c", 0.5, 0.5, 0], ["Co", "2h", 0.5, 0.5, 0.2067], ["Co", "2h", 0.5, 0.5, 0.4073], ["Cu", "1b", 0, 0, 0.5]], "relaxed_in": "r²SCAN", "starting_structure": "a calculated one from the Alexandria database"}, "ground_state": {"method": "r²SCAN", "program": "dft", "energy_above_hull_meV_per_atom": 24}, "notes_on_the_results": {"notes": ["By their coarse meshes of k-points, the list's energies can be several meV off.", "The magnetic order is undecided, since the lowest states are too close to rank with confidence. One of them has a net moment of 2.4 μB per formula unit, and the values are for another. Spins are opposed in all of the Co3–Co3 pairs at 2.67 Å and in none of the Co2–Co3 pairs at 2.88 Å.", "This is the lowest state found from 32 collinear starts. The list's distances and energies, per Co, are from rougher runs with fewer k-points, on the structure relaxed from parallel spins. With the two compared states relaxed and with the full k-points, this state lies 38 meV per Co below parallel spins. The list leaves out further states, from −13.9 up."]}}